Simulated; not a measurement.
{"formula": "BaMg5Ag2", "space_group": "Immm", "property": "surface energy and work function", "of": {"face": "(0 1 1)", "terminations": ["Ba, with Mg at 1.04 Å beneath it as cut", "Mg, with Ag at 0.63 Å beneath it as cut"]}, "method": {"name": "r²SCAN on a slab", "program": "dft", "known_error": "In our r²SCAN tests, work functions were 0.2 eV too low on average and up to 0.7 (37 faces of 16 crystals), and five elements' mean surface energies within 21% of measurement; compounds' are untested."}, "notes": ["The surface stress is rough: in our test on one face of a metal, it went from 0.8 to 1.9 N/m with the mesh and the thickness.", "The cut breaks 22.7 Ba–Mg (3.88 to 4.21 Å), 6.5 Ba–Ag (3.53 Å), 6.5 Mg–Ag (2.84 Å) and 6.5 Mg–Mg (3.19 Å) bonds per nm², for the two new faces together.", "The slab's two sides differ, so its energy and stress are their means, and any pair of numbers is in the order of the terminations.", "The slab is bare and stoichiometric. A learned potential (PET-OMat) chose its cut and starting positions, from which r²SCAN relaxed it, with its middle held. A reconstruction may have been missed, and no other thickness was tried."], "values": {"mean_surface_energy_J_per_m2": 0.78, "work_function_eV": [2.21, 3.49], "mean_tensile_surface_stress_averaged_over_directions_N_per_m": 0.3, "outer_atoms_move_out_from_slab_middle_A": [{"Ba": -0.22}, {"Mg": -0.18}]}, "structure": {"cell": {"a": 4.48, "b": 8.414, "c": 10.876}, "sites": [["Ba", "2a", 0, 0, 0], ["Mg", "2d", 0.5, 0, 0.5], ["Mg", "8l", 0, 0.1846, 0.341], ["Ag", "4j", 0.5, 0, 0.2513]], "relaxed_in": "r²SCAN", "starting_structure": "a calculated one from the Alexandria database", "slab": {"atoms": 16, "thickness_A": 13.3, "surface_cell": {"a": 4.48, "b": 7.23, "gamma": 72.0}}}, "ground_state": {"method": "r²SCAN", "program": "dft", "energy_above_hull_meV_per_atom": 25, "magnetic_order": "none"}, "notes_on_the_results": {"notes": ["Another cut of this face gives 0.79 J/m²."]}, "run_times": {"this_property": ["The learned potential PET-OMat, first guess at the structure, which DFT may not use (8 atoms): 9 s on 4 vCPUs (AMD EPYC).", "The learned potential PET-OMat, screening and relaxations of candidate slabs, 3 runs (at most 112 atoms): from 41 s (1 face) to 3.4 min (13 faces) on 16 vCPUs (AMD EPYC), summing to 4.8 min.", "r²SCAN relaxation in a fixed cell, 4 runs (cell with vacuum, 4 steps): from 29 s (16 atoms, 45 k-points) to 48 s (40 atoms, 20 k-points) on 16 vCPUs (AMD EPYC), summing to 2.4 min.", "r²SCAN single point, 8 runs: from 14 s (8 atoms, 1,127 k-points) to 69 s (16 atoms, 520 k-points) on 16 vCPUs (AMD EPYC), summing to 5.0 min.", "Together these used 3.3 vCPU-hours.", "These runs were for 4 cuts of its faces together."]}}